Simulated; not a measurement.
{"formula": "NaBa3SbO6", "space_group": "R-3c", "property": "band gap", "method": {"name": "HSE06, without phonons or spin–orbit coupling, but for the values that name the coupling", "program": "dft"}, "notes": ["The change that spin–orbit coupling makes to the gap is from HSE06 made self-consistent with it.", "Coordinates of k are in the reciprocal axes of the conventional cell."], "structure": {"cell": {"a": 10.283, "c": 11.958}, "sites": [["Na", "6a", 0, 0, 0.25], ["Ba", "18e", 0.3502, 0, 0.25], ["Sb", "6b", 0, 0, 0], ["O", "36f", 0.0176, 0.1677, 0.4012]], "relaxed_in": "r²SCAN", "starting_structure": "a calculated one from the Materials Project"}, "values": {"band_gap_eV": 4.69, "gap_type": "indirect", "valence_top_at": "zone-boundary point k = (0.5, 0.5, 0)", "conduction_bottom_at": "Γ", "least_direct_gap_eV": 4.83, "least_direct_gap_at": "Γ", "band_gap_with_spin_orbit_eV": 4.69, "least_direct_gap_with_spin_orbit_eV": 4.82}, "ground_state": {"method": "r²SCAN", "program": "dft", "energy_above_hull_meV_per_atom": 0, "band_gap_eV": 3.71, "band_gap_with_spin_orbit_eV": 3.71, "magnetic_order": "none"}, "notes_on_the_results": {"on_the_method": {"known_error": "In our tests on crystals other than halides to which it gave 4 to 6 eV, HSE06 missed 14 measured band gaps by 0.4 eV on average, nearly always too narrow, and 28 edges of absorption by as much, either way."}}, "run_times": {"this_property": ["HSE06 single point with band energies, 2 runs (22 atoms, 3×3×3 k-mesh): 34 s (bands at 3 k-points) and 52 s (bands at 1 k-point) on 16 vCPUs (AMD EPYC).", "HSE06+SOC single point with band energies (22 atoms, 3×3×3 k-mesh, bands at 1 k-point): 4.5 min on 16 vCPUs (AMD EPYC).", "Together these used 95 vCPU-minutes."]}}